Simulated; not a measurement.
{"series": "on hydroxylated α-Al₂O₃(0001), with 15.3 bridging OH per nm²: WCl₅ loses one Cl after another, the first as it arrives from the gas", "what_changes": "the number of ligands already lost", "about": "These values are gathered from the members' own records, and the series may have further members that aren't given here. A pair of members is compared in the methods that have both. The methods disagree on it if two put it in opposite orders, each by more than any stated margin, and it's otherwise too close to tell if one is within that margin. Signs are counted likewise. A percentage is null where the mean size is within the margin. Agreement between methods doesn't show that they're right.", "quantities": [{"quantity": "the largest rise on the whole way from the reactants to the products, any desorption included, in eV", "methods_and_checks": ["Plane-wave PAW DFT on slabs in the DFT code, with no zero-point terms. A learned potential proposed the structures, r²SCAN+rVV10 converged them, and any other method is a single point on those. This sort of step missed our check against measurements. Against 4 measured apparent activation energies, of silanes with silica's OH and of water with Al–CH₃, with zero-point terms added, r²SCAN+rVV10 was off by 0.27 eV on average (31% of their mean size), and too low in 2. On the same structures the error was 0.26 eV (30%) in HSE06-D3(BJ), 0.28 eV (33%) in rev-vdW-DF2, 0.48 eV (56%) in RPBE. Of 5 differences over 0.3 eV between those cases, r²SCAN+rVV10 had the right sign in 3, and was off by 0.45 eV (55%) on average. One reference was measured in supercritical CO₂, and one is our slope through two measured rates. No barrier of a metal precursor, or on a nitride, was checked. As a rough test of energies, one molecule's ligand exchanges in r²SCAN+rVV10 released this share of a whole cycle's measured heat, which includes the film's condensation: 72% for Al₂O₃. RPBE has no dispersion term, so can put a state that dispersion binds, as it does a large adsorbed molecule, far too high. The methods' agreement is therefore also counted without it."], "members": [{"member": "0", "r²SCAN+rVV10": 0.89, "HSE06-D3(BJ)": 0.83, "rev-vdW-DF2": 0.85, "RPBE": 0.2}, {"member": "1", "r²SCAN+rVV10": 0.59, "HSE06-D3(BJ)": 0.74, "rev-vdW-DF2": 0.57, "RPBE": 1.05}, {"member": "2", "note": "No saddle was found. Its own record lists a doubt. Its path starts with a bond already parted, so its barrier may be only a later part's.", "r²SCAN+rVV10": 1.2, "HSE06-D3(BJ)": 1.14, "rev-vdW-DF2": 1.09, "RPBE": 0.58}], "agreement": {"margin": 0.03, "all methods but RPBE": {"on_each_member's_sign": {"agree": 3, "disagree": 0}, "on_each_pair's_order": {"agree": 3, "disagree": 0}}, "all methods": {"on_each_member's_sign": {"agree": 3, "disagree": 0}, "on_each_pair's_order": {"agree": 1, "disagree": 2}}, "HSE06-D3(BJ) against r²SCAN+rVV10": {"on_each_member's_sign": {"agree": 3, "disagree": 0}, "on_each_pair's_order": {"agree": 3, "disagree": 0}, "mean_difference": 0.01, "mean_absolute_difference_as_percent_of_the_mean_size": 10.1, "mean_absolute_difference_in_changes_between_members_as_percent_of_their_mean_size": 34.4}, "rev-vdW-DF2 against r²SCAN+rVV10": {"on_each_member's_sign": {"agree": 3, "disagree": 0}, "on_each_pair's_order": {"agree": 3, "disagree": 0}, "mean_difference": -0.0567, "mean_absolute_difference_as_percent_of_the_mean_size": 6.3, "mean_absolute_difference_in_changes_between_members_as_percent_of_their_mean_size": 14.8}, "RPBE against r²SCAN+rVV10": {"on_each_member's_sign": {"agree": 3, "disagree": 0}, "on_each_pair's_order": {"agree": 1, "disagree": 2}, "mean_difference": -0.283, "mean_absolute_difference_as_percent_of_the_mean_size": 66.0, "mean_absolute_difference_in_changes_between_members_as_percent_of_their_mean_size": 188.5}}}, {"quantity": "the reaction energy, in eV", "methods_and_checks": ["Plane-wave PAW DFT on slabs in the DFT code, with no zero-point terms. A learned potential proposed the structures, r²SCAN+rVV10 converged them, and any other method is a single point on those. This sort of step missed our check against measurements. Against 4 measured apparent activation energies, of silanes with silica's OH and of water with Al–CH₃, with zero-point terms added, r²SCAN+rVV10 was off by 0.27 eV on average (31% of their mean size), and too low in 2. On the same structures the error was 0.26 eV (30%) in HSE06-D3(BJ), 0.28 eV (33%) in rev-vdW-DF2, 0.48 eV (56%) in RPBE. Of 5 differences over 0.3 eV between those cases, r²SCAN+rVV10 had the right sign in 3, and was off by 0.45 eV (55%) on average. One reference was measured in supercritical CO₂, and one is our slope through two measured rates. No barrier of a metal precursor, or on a nitride, was checked. As a rough test of energies, one molecule's ligand exchanges in r²SCAN+rVV10 released this share of a whole cycle's measured heat, which includes the film's condensation: 72% for Al₂O₃. RPBE has no dispersion term, so can put a state that dispersion binds, as it does a large adsorbed molecule, far too high. The methods' agreement is therefore also counted without it."], "members": [{"member": "0", "r²SCAN+rVV10": -1.22, "HSE06-D3(BJ)": -1.6, "rev-vdW-DF2": -1.13, "RPBE": -0.38}, {"member": "1", "r²SCAN+rVV10": 0.18, "HSE06-D3(BJ)": 0.32, "rev-vdW-DF2": 0.15, "RPBE": 0.16}, {"member": "2", "note": "Its own record lists a doubt. Its path starts with a bond already parted, so its barrier may be only a later part's.", "r²SCAN+rVV10": 1.13, "HSE06-D3(BJ)": 1.08, "rev-vdW-DF2": 1.01, "RPBE": 0.46}], "agreement": {"margin": 0.03, "all methods but RPBE": {"on_each_member's_sign": {"agree": 3, "disagree": 0}, "on_each_pair's_order": {"agree": 3, "disagree": 0}}, "all methods": {"on_each_member's_sign": {"agree": 3, "disagree": 0}, "on_each_pair's_order": {"agree": 3, "disagree": 0}}, "HSE06-D3(BJ) against r²SCAN+rVV10": {"on_each_member's_sign": {"agree": 3, "disagree": 0}, "on_each_pair's_order": {"agree": 3, "disagree": 0}, "mean_difference": -0.0967, "mean_absolute_difference_as_percent_of_the_mean_size": 22.5, "mean_absolute_difference_in_changes_between_members_as_percent_of_their_mean_size": 22.1}, "rev-vdW-DF2 against r²SCAN+rVV10": {"on_each_member's_sign": {"agree": 3, "disagree": 0}, "on_each_pair's_order": {"agree": 3, "disagree": 0}, "mean_difference": -0.02, "mean_absolute_difference_as_percent_of_the_mean_size": 9.5, "mean_absolute_difference_in_changes_between_members_as_percent_of_their_mean_size": 8.9}, "RPBE against r²SCAN+rVV10": {"on_each_member's_sign": {"agree": 3, "disagree": 0}, "on_each_pair's_order": {"agree": 3, "disagree": 0}, "mean_difference": 0.05, "mean_absolute_difference_as_percent_of_the_mean_size": 60.5, "mean_absolute_difference_in_changes_between_members_as_percent_of_their_mean_size": 64.3}}}]}